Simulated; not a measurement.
{"formula": "La3YN4", "space_group": "Pm-3m", "property": "band gap", "method": {"name": "HSE06, without phonons or spin–orbit coupling, but for the values that name the coupling", "program": "dft", "known_error": "In our tests on 27 semiconductors to which it gave under 1 eV, HSE06 missed the measured gap by 0.2 eV on average."}, "notes": ["The change that spin–orbit coupling makes to the gap is from HSE06 made self-consistent with it.", "In our tests on 16 gaps under 4 eV, HSE06 with the coupling was 0.2 eV narrower than measured on average, and it can be 1 eV narrower in an ionic crystal."], "structure": {"cell": {"a": 5.217}, "sites": [["La", "3c", 0, 0.5, 0.5], ["Y", "1a", 0, 0, 0], ["N", "1b", 0.5, 0.5, 0.5], ["N", "3d", 0.5, 0, 0]], "relaxed_in": "r²SCAN", "starting_structure": "a calculated one from the Alexandria database"}, "values": {"band_gap_eV": 0.64, "gap_type": "direct", "valence_top_at": "Γ", "conduction_bottom_at": "Γ", "least_direct_gap_eV": 0.64, "band_gap_with_spin_orbit_eV": 0.48, "least_direct_gap_with_spin_orbit_eV": 0.48}, "ground_state": {"method": "r²SCAN", "program": "dft", "energy_above_hull_meV_per_atom": 74, "band_gap_eV": 0.12, "magnetic_order": "none"}, "run_times": {"this_property": ["HSE06 single point with band energies, 2 runs (8 atoms, 5×5×5 k-mesh): 10 s (bands at 1 k-point) and 11 s (bands at 3 k-points) on 16 vCPUs (AMD EPYC).", "r²SCAN+SOC single point with band energies (8 atoms, 5×5×5 k-mesh, with a search for the band edges over many further k-points): 9 s on 16 vCPUs (AMD EPYC).", "HSE06+SOC single point with band energies, 2 runs (8 atoms, 5×5×5 k-mesh): 60 s (bands at 1 k-point) and 86 s (bands at 3 k-points) on 16 vCPUs (AMD EPYC).", "Together these used 47 vCPU-minutes."]}}